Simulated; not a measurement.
{"formula": "ScTaRh2Sb2", "space_group": "Pmn2_1", "property": "Mössbauer parameters", "of": {"nucleus": "121Sb"}, "method": {"name": "r²SCAN", "program": "dft", "known_error": "In our tests its isomer shifts missed 16 measured ones by 0.5 mm/s on average, and its quadrupole couplings missed 83 measured ones of various elements, three of them Sb's, by 10% in the median."}, "notes": ["The parameters are for atoms at rest. Velocities are for the γ ray of 37.13 keV. The coupling is eQVzz, for the ground level's tabulated quadrupole moment Q of −543 mb (Stone, IAEA, INDC(NDS)-0833, 2021). A site's number counts its element's sites in the structure's order.", "The isomer shift is against InSb, from the density at the nucleus by a straight line that is fitted to the measured shifts of 16 sites. In our tests that line put InSb itself at +0.47 mm/s, and not at zero. How well it ranks similar crystals hasn't been tested.", "Spin–orbit coupling is left out, which can move the gradients at and beside Ta and Sb. In our tests it moved some heavy elements' by next to nothing, and Bi's in Bi₂Se₃ by over half.", "Where the asymmetry is near 1, the signs and Vzz's axis say little.", "The remaining notes are on the crystal's structure and ground state.", "With spin–orbit coupling a gap in r²SCAN is usually too narrow, so it needn't be nearer the real one than the gap without."], "caution": "The crystal's structure or ground state is in some doubt; see the notes after the results.", "structure": {"cell": {"a": 4.393, "b": 8.793, "c": 6.215}, "sites": [["Sc", "2a", 0, 0.1232, 0], ["Ta", "2a", 0, 0.6239, 0.0131], ["Rh", "2a", 0, 0.3869, 0.2717], ["Rh", "2a", 0, 0.8606, 0.2429], ["Sb", "2a", 0, 0.1222, 0.4973], ["Sb", "2a", 0, 0.6296, 0.5186]], "relaxed_in": "r²SCAN", "starting_structure": "a calculated one from the Open Quantum Materials Database"}, "values": {"sites": {"Sb1": {"isomer_shift_mm_per_s": 2.44, "quadrupole_coupling_mm_per_s": -1.85, "Vzz_1e21_V_per_m2": 4.21, "asymmetry": 0.87, "Vzz_axis": "at 83° to its shortest bond (to Rh)"}, "Sb2": {"isomer_shift_mm_per_s": 2.66, "quadrupole_coupling_mm_per_s": 1.65, "Vzz_1e21_V_per_m2": -3.77, "asymmetry": 0.78, "Vzz_axis": "at 63° to its shortest bond (to Rh)"}}, "mean_isomer_shift_mm_per_s": 2.55}, "ground_state": {"method": "r²SCAN", "program": "dft", "energy_above_hull_meV_per_atom": 0, "magnetic_order": "none"}, "notes_on_the_results": {"notes": ["By Löwdin's projections, Sb1's valence shell holds 1.53 s and 3.76 p electrons, of which the p orbital along the axis of Vzz holds 1.24 electrons, and the two across it 1.26 each on average; Sb2's valence shell holds 1.51 s and 3.67 p electrons, of which the p orbital along the axis of Vzz holds 1.24 electrons, and the two across it 1.22 each on average. These counts move charge from anions to cations, so they compare only between sites with like neighbours, and to about 0.03 electron. In our tests an imbalance of under 0.2 electron followed the gradient poorly. In a few test crystals an s electron was worth about −19 mm/s of shift, and a p electron +1.", "The remaining notes are on the crystal's structure and ground state.", "Without spin–orbit coupling, a narrow gap in r²SCAN of a compound of Sb, Te, Hg or Tl can be too wide as well as too narrow."]}, "run_times": {"this_property": ["r²SCAN single point with electric field gradients (12 atoms, 144 k-points): 30 s on 4 vCPUs (AMD EPYC).", "r²SCAN single point (12 atoms, 144 k-points): 56 s on 4 vCPUs (AMD EPYC).", "Together these used 5.7 vCPU-minutes."]}}